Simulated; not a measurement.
{"formula": "SrCuN", "space_group": "Pnma", "property": "band gap", "method": {"name": "HSE06, without phonons or spin–orbit coupling, but for the values that name the coupling", "program": "dft", "known_error": "In our tests on 80 compounds of Cu or Ag, HSE06 missed the measured gap by 0.35 eV on average, and was usually too narrow."}, "values": {"band_gap_eV": 1.15, "gap_type": "direct", "valence_top_at": "Γ", "conduction_bottom_at": "Γ", "least_direct_gap_eV": 1.15, "band_gap_with_spin_orbit_eV": 1.14}, "structure": {"cell": {"a": 9.035, "b": 13.188, "c": 5.362}, "sites": [["Sr", "4c", 0.0199, 0.25, 0.0032], ["Sr", "8d", 0.1613, 0.5863, 0.5169], ["Cu", "4a", 0, 0, 0], ["Cu", "8d", 0.176, 0.1572, 0.5166], ["N", "4c", 0.2557, 0.25, 0.2878], ["N", "8d", 0.0868, 0.0803, 0.7611]], "relaxed_in": "r²SCAN", "starting_structure": "a measured one from the Crystallography Open Database"}, "ground_state": {"method": "r²SCAN", "program": "dft", "energy_above_hull_meV_per_atom": 0, "band_gap_eV": 0.36, "magnetic_order": "none"}, "notes_on_the_results": {"notes": ["The gap with spin–orbit coupling is HSE06's, less the 0.01 eV that the coupling takes from the gap in r²SCAN on this structure."]}, "run_times": {"this_property": ["HSE06 single point with band energies (36 atoms, 30 k-points, bands at 6 k-points): 90 s on 32 vCPUs (AMD EPYC).", "r²SCAN+SOC single point with band energies (36 atoms, 30 k-points, with a search for the band edges over many further k-points): 75 s on 16 vCPUs (AMD EPYC).", "Together these used 68 vCPU-minutes.", "Of these, the runs added for a study of the band edges with spin–orbit coupling (methods run: r²SCAN+SOC) used 20 vCPU-minutes.", "A calculation may also rest on runs that weren't added for it."]}}